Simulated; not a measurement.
{"formula": "VTeSe", "space_group": "C2/m", "property": "relaxed structure and formation energy", "method": {"name": "r²SCAN+rVV10", "program": "dft", "known_error": "On layered crystals in our tests, it missed measured formation enthalpies by 0.08 eV per atom and volumes by 1.9% on average. Its competing phases and elements may have used any of our builds. Put on one zero, their energies agreed within 0.13 meV per atom in nine of ten, but about one magnetic run in fifty ended in another state."}, "notes": ["A learned potential took the relaxation's first steps, and DFT finished it. No distortion of lower symmetry was looked for, except any that an order of spins or orbitals brings, so the crystal may be unstable against one.", "The values with spin–orbit coupling rest on a further run, with no atom moved and the spins started along c. All the others leave it out.", "The hull is built from a list of measured and predicted phases of these elements, in the same method. Most of those were relaxed by a learned potential and then loosely by DFT, which in a few left the potential's cell as it was.", "In our tests the cohesive energies of 22 transition metals missed by 0.4 eV per atom on average, and a compound carries its elements' errors in proportion.", "The states at the Fermi level are averaged over about 0.1 eV.", "The formation energy is relative to bcc V, trigonal Te and trigonal Se.", "Our list of phases has no other structure of this formula, so none was compared.", "Without a U, r²SCAN+rVV10 can turn an insulating sulfide or selenide with moments into a metal, as r²SCAN did GaV₄S₈ in our tests, though most such metals had no gap in HSE06 either.", "r²SCAN+rVV10 can give a metal moments that are too large, or that the real one lacks, and can choose the wrong order."], "caution": "Some of these results are doubtful; see the notes after them.", "structure": {"cell": {"a": 13.245, "b": 3.385, "c": 6.449, "beta": 99.97}, "sites": [["V", "4i", 0.2452, 0, 0.2948], ["Te", "4i", 0.1314, 0, 0.8892], ["Se", "4i", 0.3753, 0, 0.6187]], "relaxed_in": "r²SCAN+rVV10", "before_relaxation": {"source": "a calculated one from the Alexandria database", "space_group": "C2/m", "cell": {"a": 14.546, "b": 3.313, "c": 6.413, "beta": 100.49}, "sites": [["V", "4i", 0.246, 0, 0.2979], ["Te", "4i", 0.138, 0, 0.8851], ["Se", "4i", 0.3674, 0, 0.6221]]}}, "values": {"formation_energy_eV_per_atom": -0.676, "energy_above_hull_meV_per_atom": 76, "cohesive_energy_eV_per_atom": 4.06, "band_gap_eV": 0.0, "states_at_fermi_level_per_eV_per_atom": 0.39, "unenhanced_sommerfeld_coefficient_mJ_per_K2_per_mol_of_atoms": 0.92, "density_g_per_cm3": 6.01, "volume_Å3_per_atom": 23.73, "magnetic_order": "antiferromagnetic", "kind_of_order_is_decided_in_this_method": false, "net_moment_μB_per_formula_unit": 0.0, "formation_energy_with_spin_orbit_eV_per_atom": -0.676, "band_gap_with_spin_orbit_eV": 0.0, "states_at_fermi_level_with_spin_orbit_per_eV_per_atom": 0.39, "dimensions_of_bonding": 2, "is_polar": false, "nearest_neighbours_Å": {"V–Se": 2.46, "V–Te": 2.76}, "neighbours": {"V": "3 Se (2 at 2.46 and 1 at 2.47 Å), 3 Te (2 at 2.76 and 1 at 2.78 Å) and 2 V at 3.13 Å [VSe₃Te₃ octahedron, angles 76 to 101°]", "Te": "3 V (2 at 2.76 and 1 at 2.78 Å)", "Se": "3 V (2 at 2.46 and 1 at 2.47 Å)"}, "lowest_mixture_of_other_formulas": [{"formula": "V3Se4", "space_group": "C2/m", "share_of_atoms": 0.583, "formation_energy_eV_per_atom": -1.055, "structure_is_from": "the Materials Project"}, {"formula": "VTe2", "space_group": "Pa-3", "share_of_atoms": 0.25, "formation_energy_eV_per_atom": -0.547, "structure_is_by_analogy": true}, {"formula": "Te", "share_of_atoms": 0.167}], "energy_above_that_mixture_meV_per_atom": 76}, "notes_on_the_results": {"notes": ["Through its 3 Te and 3 Se, V shares edges with 6 V.", "The strongest bonds, judged by their lengths, form layers, and the shortest contact between those is Se–Se at 3.87 Å.", "The magnetic order is undecided, since the lowest states are too close to rank with confidence."]}, "run_times": {"relaxation_and_ground_state": ["The learned potential PET-OMat, first guess at the structure, which DFT may not use (6 atoms): 15 s on 4 vCPUs (AMD EPYC).", "r²SCAN+rVV10 single point, 2 runs (6 atoms): 15 s (80 k-points, spin-polarised) and 18 s (360 k-points, light settings) on 4 vCPUs (AMD EPYC).", "r²SCAN+rVV10 single point, 19 runs (spin-polarised, light settings): from 9 s (6 atoms, 288 k-points) to 18 s (12 atoms, 192 k-points) on 16 vCPUs (AMD EPYC), summing to 4.0 min.", "r²SCAN+rVV10 relaxation, 8 runs (spin-polarised): from 12 s (6 atoms, 288 k-points, 2 steps) to 48 s (6 atoms, 648 k-points, 8 steps) on 16 vCPUs (AMD EPYC), summing to 4.5 min.", "r²SCAN+rVV10 single point with band energies (12 atoms, 324 k-points, bands at 226 k-points, spin-polarised): 41 s on 16 vCPUs (AMD EPYC).", "r²SCAN+rVV10 single point with density of states (12 atoms, 70 k-points, 560-point k-mesh for the density of states, spin-polarised): 26 s on 16 vCPUs (AMD EPYC).", "r²SCAN+rVV10+SOC single point with density of states (12 atoms, 70 k-points, 560-point k-mesh for the density of states): 6.5 min on 16 vCPUs (AMD EPYC).", "Together these used 4.3 vCPU-hours."]}}